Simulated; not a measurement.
{"formula": "Al2O3", "crystal": "Al2O3", "space_group": "R-3c", "property": "how much a point defect lowers the lattice thermal conductivity", "of": {"defect": "Mo on Al's site", "site": "12c (0, 0, 0.1482)", "charge": 3, "unpaired_electrons": 0, "guest's_distance_from_that_site_in_r²SCAN_Å": 0.02, "masses_amu": {"Mo": 96.0, "Al": 27.0}, "1e20_per_cm3_as_percent_of_the_atoms": 0.085}, "series": ["Defects on Al's site in Al2O3, at a charge of +3, as scatterers of heat", "Mo on Al's site in Al2O3, at each charge, as a scatterer of heat", "Mo on Al's site in different crystals, at a charge of +3, as a scatterer of heat"], "method": {"programs": "VASP 6.6.1 for the forces, phono3py 4.13 for three-phonon scattering and the Boltzmann equation, FourPhonon 1.3 for four-phonon scattering, and our own scripts for the sum over the three lowest branches, isotope scattering (by Tamura's formula), relaxations, force constants and T-matrix", "steps": ["The defect's spin and starting structure were taken from a separate search of ours in VASP, among several structures. By that search's energies in r²SCAN, set against HSE06's band edges, this is its stable charge for Fermi levels from 0 to 1.75 eV above the valence-band top, in a gap of 8.11 eV.", "It was relaxed in r²SCAN in supercells of 80 and 160 sites, and from r²SCAN's structure in HSE06 and in PBEsol in 80, each at that method's own lattice constants, in a uniform background charge. Its distances and stretching constants are given for the large supercell in r²SCAN, and for the small one in the other two.", "In each of those, force constants were calculated for the guest and its first neighbours, and for any far-moved or spin-bearing atoms and their neighbours, by moves of ±0.02 Å, with symmetry used for equivalent atoms. In r²SCAN's small supercell that was done for the nearest 11 atoms, out to about the second neighbours, and every method takes the outer ones' part from there. HSE06 and PBEsol take the change from the small supercell to the large one from r²SCAN. Further out, to about 8 Å, the change in the force constants comes from the defect's strain and the pure crystal's third-order constants.", "Each phonon's rate of scattering is the T-matrix's, which holds to all orders for one defect in an endless crystal (after Mingo and others, 2010). It's averaged over the defect's orientations, multiplied by the concentration, and added to the phonon's other rates. A rate that is given for a frequency is a weighted mean over the phonons within about 12% of it, each scaled to it as the fourth power (or within about 20% and as the square, for the pure crystal's). So near a sharp resonance it can be far from the rate at that very frequency. Mass and bonds interfere, so their separate parts don't add up to the whole. A resonance here is a frequency at which one scattering channel's phase shift rises through an odd multiple of π/2, where that channel scatters as strongly as it can. It may be sharp or very broad, and is counted only if the shift goes on by at least 0.1π before it falls back. The shifts are found with the crystal's spectrum smoothed over about 0.2% of its highest frequency, so a resonance that needs a sharper feature of that spectrum, such as a flat band's edge, isn't counted. In 200 tests on coarser grids of frequencies and wavevectors, 96% gave the same result within 3%. In the others the lowest resonance moved by up to 60%, or was found on only one grid.", "The pure crystal was relaxed in each method, at 0 K and with no thermal expansion. HSE06's was relaxed in r²SCAN with the hybrid's change in the forces and stress added, as found in a supercell of 80 atoms.", "Its harmonic force constants come from moving each atom by ±0.02 Å, in r²SCAN in a supercell of 160 atoms. HSE06's and PBEsol's are those, plus the method's own difference from r²SCAN in 80 atoms. Each supercell has one k-point, away from Γ, and a cutoff of 420 eV. The dipoles' long-range part has VASP's Born charges in PBEsol, and the electronic permittivity in r²SCAN from our DFT code. It's multiplied by 1.01 in HSE06 and 0.92 in PBEsol, as fitted to their distant force constants.", "Its third- and fourth-order constants were fitted to the forces in small, randomly shaken supercells, in r²SCAN and in PBEsol. HSE06 has no fit of its own. It takes r²SCAN's, with the third order multiplied by 0.99, the ratio of the two methods' cubic forces in one shaken supercell.", "The conductivity is the lattice's alone, with three-phonon, four-phonon and natural isotope scattering, and is a mean over directions unless one is named. Relaxation times were summed over a mesh of 2,535 wavevectors, except in the three lowest branches, which our own script summed over 6,000 distinct ones that crowd towards Γ. There the three- and four-phonon rates are interpolated, with the three-phonon ones near Γ calculated on meshes two and four times as fine. For longer waves than were calculated, both are taken to fall as the square of the frequency. What the full solution of the Boltzmann equation adds to the relaxation times' result was taken from a mesh of 441 wavevectors, and the tunnelling between branches was added."], "known_error": "This method missed our pass mark against measurements at 300 K. For 11 impurities that give few free carriers, r²SCAN's added thermal resistivity is typically off by a factor of 1.6, either way, where the mark was 1.5. The worst three are off by 2.5 to 3, and the conductivity itself typically by 22%. Of 21 pairs of their samples that differ clearly, 15 are in the right order. A twelfth impurity gave no result. No oxide is in that check. It's much worse for dopants that give free carriers. For five in Si, 3C-SiC and GaN, the measured added resistivity is typically four times r²SCAN's, and can be far more, probably because the carriers' own scattering is left out. So these values aren't those of a crystal with that many free carriers. The change in the force constants is cut off beyond the nearest atoms, in every method alike. Against r²SCAN's own forces for a frozen sound wave, on ten dopants, that put the bonds' part of the scattering off by about 10% in the middle of the acoustic band, and by a typical factor of 1.5 (2.7 at worst) at the lowest frequencies tested, either way. Against published calculations of 12 defects, r²SCAN's added resistivity is within 40% for nine. For three shallow dopants it's about two to four times smaller than theirs, which we haven't explained."}, "results": {"r²SCAN": {"mean_conductivity_at_300_K_without_free_carriers_W_per_m_K": {"pure": 38.8, "1e17 per cm³": 38.8, "1e18 per cm³": 38.5, "1e19 per cm³": 36.3, "1e20 per cm³": 25.9, "1e21 per cm³": 12.1}, "defects_per_cm3_that_lower_it_by": {"a tenth": 1.7e+19, "half": 2.6e+20}, "with_1e20_defects_per_cm3": {"fall_at_300_K_percent": 33, "added_thermal_resistivity_at_300_K_m_K_per_kW": 13, "conductivity_at_300_K_with_part_of_the_scattering_W_per_m_K": {"the change of mass alone": 31.3, "the change of the bonds alone": 29.7}, "other_conductivities_W_per_m_K": {"across c, at 300 K": {"pure": 38.9, "with_defects": 26.1}, "along c, at 300 K": {"pure": 38.7, "with_defects": 25.3}, "at 200 K": {"pure": 76.0, "with_defects": 40.7}, "at 400 K": {"pure": 26.5, "with_defects": 19.7}, "at 600 K": {"pure": 16.7, "with_defects": 13.9}, "with boundaries that limit free paths to 20 nm, at 300 K": {"pure": 13.3, "with_defects": 9.96}, "with boundaries that limit free paths to 100 nm, at 300 K": {"pure": 22.5, "with_defects": 14.7}, "with boundaries that limit free paths to 1000 nm, at 300 K": {"pure": 32.2, "with_defects": 20.3}}, "below_which_half_of_the_heat_is_carried_by_relaxation_times_at_300_K": {"frequency_THz": {"pure": 5.1}, "free_path_nm": {"pure": 53}}, "mean_scattering_rates_of_phonons_at_300_K_per_ns": {"2 THz": {"by_the_defects": 2.5, "by_their_mass_alone": 0.58, "by_their_bonds_alone": 1.5, "in_the_pure_crystal": 33}, "3 THz": {"by_the_defects": 26, "by_their_mass_alone": 4.5, "by_their_bonds_alone": 8.8, "in_the_pure_crystal": 75}, "4 THz": {"by_the_defects": 320, "by_their_mass_alone": 29, "by_their_bonds_alone": 38, "in_the_pure_crystal": 130}, "6 THz": {"by_the_defects": 200, "by_their_mass_alone": 210, "by_their_bonds_alone": 240, "in_the_pure_crystal": 260}, "8 THz": {"by_the_defects": 210, "by_their_mass_alone": 84, "by_their_bonds_alone": 220, "in_the_pure_crystal": 360}, "12 THz": {"by_the_defects": 200, "by_their_mass_alone": 42, "by_their_bonds_alone": 190, "in_the_pure_crystal": 350}}}, "lowest_resonance": {"frequency_THz": 4.2}, "the_guest's_neighbours": [{"to": "3 O", "distance_Å": 1.83, "stretching_constant_eV_per_Å2": 20.6}, {"to": "3 O", "distance_Å": 1.98, "stretching_constant_eV_per_Å2": 7.9}], "Al's_neighbours_in_the_pure_crystal": [{"to": "3 O", "distance_Å": 1.85, "stretching_constant_eV_per_Å2": 6.7}, {"to": "3 O", "distance_Å": 1.97, "stretching_constant_eV_per_Å2": 1.5}], "principal_stiffnesses_against_moving_that_atom_alone_eV_per_Å2": {"Mo": [37.1, 44.3, 44.3], "Al in the pure crystal": [20.3, 23.0, 23.0]}}, "HSE06": {"mean_conductivity_at_300_K_without_free_carriers_W_per_m_K": {"pure": 36.7, "1e17 per cm³": 36.6, "1e18 per cm³": 36.4, "1e19 per cm³": 34.4, "1e20 per cm³": 24.8, "1e21 per cm³": 11.7}, "defects_per_cm3_that_lower_it_by": {"a tenth": 1.7e+19, "half": 2.8e+20}, "with_1e20_defects_per_cm3": {"fall_at_300_K_percent": 32, "added_thermal_resistivity_at_300_K_m_K_per_kW": 13, "conductivity_at_300_K_with_part_of_the_scattering_W_per_m_K": {"the change of mass alone": 29.8, "the change of the bonds alone": 28.3}, "other_conductivities_W_per_m_K": {"across c, at 300 K": {"pure": 36.7, "with_defects": 25.0}, "along c, at 300 K": {"pure": 36.6, "with_defects": 24.3}, "at 200 K": {"pure": 71.3, "with_defects": 38.8}, "at 400 K": {"pure": 25.2, "with_defects": 18.9}, "at 600 K": {"pure": 15.9, "with_defects": 13.3}, "with boundaries that limit free paths to 20 nm, at 300 K": {"pure": 12.9, "with_defects": 9.74}, "with boundaries that limit free paths to 100 nm, at 300 K": {"pure": 21.5, "with_defects": 14.3}, "with boundaries that limit free paths to 1000 nm, at 300 K": {"pure": 30.5, "with_defects": 19.5}}, "below_which_half_of_the_heat_is_carried_by_relaxation_times_at_300_K": {"frequency_THz": {"pure": 5.1}, "free_path_nm": {"pure": 51}}, "mean_scattering_rates_of_phonons_at_300_K_per_ns": {"2 THz": {"by_the_defects": 2.8, "by_their_mass_alone": 0.61, "by_their_bonds_alone": 1.6, "in_the_pure_crystal": 35}, "3 THz": {"by_the_defects": 32, "by_their_mass_alone": 4.7, "by_their_bonds_alone": 9.9, "in_the_pure_crystal": 80}, "4 THz": {"by_the_defects": 360, "by_their_mass_alone": 32, "by_their_bonds_alone": 44, "in_the_pure_crystal": 140}, "6 THz": {"by_the_defects": 190, "by_their_mass_alone": 190, "by_their_bonds_alone": 230, "in_the_pure_crystal": 280}, "8 THz": {"by_the_defects": 210, "by_their_mass_alone": 80, "by_their_bonds_alone": 210, "in_the_pure_crystal": 380}, "12 THz": {"by_the_defects": 200, "by_their_mass_alone": 41, "by_their_bonds_alone": 190, "in_the_pure_crystal": 380}}}, "lowest_resonance": {"frequency_THz": 4.1}, "the_guest's_neighbours": [{"to": "3 O", "distance_Å": 1.8, "stretching_constant_eV_per_Å2": 22.2}, {"to": "3 O", "distance_Å": 1.99, "stretching_constant_eV_per_Å2": 6.3}], "Al's_neighbours_in_the_pure_crystal": [{"to": "3 O", "distance_Å": 1.85, "stretching_constant_eV_per_Å2": 6.4}, {"to": "3 O", "distance_Å": 1.97, "stretching_constant_eV_per_Å2": 1.4}], "principal_stiffnesses_against_moving_that_atom_alone_eV_per_Å2": {"Mo": [38.3, 46.6, 46.6], "Al in the pure crystal": [19.9, 22.7, 22.7]}}, "PBEsol": {"mean_conductivity_at_300_K_without_free_carriers_W_per_m_K": {"pure": 35.9, "1e17 per cm³": 35.9, "1e18 per cm³": 35.6, "1e19 per cm³": 33.6, "1e20 per cm³": 24.1, "1e21 per cm³": 11.4}, "defects_per_cm3_that_lower_it_by": {"a tenth": 1.7e+19, "half": 2.7e+20}, "with_1e20_defects_per_cm3": {"fall_at_300_K_percent": 33, "added_thermal_resistivity_at_300_K_m_K_per_kW": 14, "conductivity_at_300_K_with_part_of_the_scattering_W_per_m_K": {"the change of mass alone": 29.1, "the change of the bonds alone": 27.6}, "other_conductivities_W_per_m_K": {"across c, at 300 K": {"pure": 36.1, "with_defects": 24.5}, "along c, at 300 K": {"pure": 35.5, "with_defects": 23.4}, "at 200 K": {"pure": 69.5, "with_defects": 37.7}, "at 400 K": {"pure": 24.7, "with_defects": 18.5}, "at 600 K": {"pure": 15.6, "with_defects": 12.9}, "with boundaries that limit free paths to 20 nm, at 300 K": {"pure": 12.7, "with_defects": 9.54}, "with boundaries that limit free paths to 100 nm, at 300 K": {"pure": 21.2, "with_defects": 14.0}, "with boundaries that limit free paths to 1000 nm, at 300 K": {"pure": 29.9, "with_defects": 19.1}}, "below_which_half_of_the_heat_is_carried_by_relaxation_times_at_300_K": {"frequency_THz": {"pure": 5.0}, "free_path_nm": {"pure": 49}}, "mean_scattering_rates_of_phonons_at_300_K_per_ns": {"2 THz": {"by_the_defects": 2.9, "by_their_mass_alone": 0.68, "by_their_bonds_alone": 1.7, "in_the_pure_crystal": 36}, "3 THz": {"by_the_defects": 33, "by_their_mass_alone": 5.4, "by_their_bonds_alone": 10, "in_the_pure_crystal": 81}, "4 THz": {"by_the_defects": 350, "by_their_mass_alone": 38, "by_their_bonds_alone": 44, "in_the_pure_crystal": 140}, "6 THz": {"by_the_defects": 200, "by_their_mass_alone": 160, "by_their_bonds_alone": 250, "in_the_pure_crystal": 280}, "8 THz": {"by_the_defects": 210, "by_their_mass_alone": 75, "by_their_bonds_alone": 210, "in_the_pure_crystal": 360}, "12 THz": {"by_the_defects": 210, "by_their_mass_alone": 38, "by_their_bonds_alone": 200, "in_the_pure_crystal": 380}}}, "lowest_resonance": {"frequency_THz": 4.1}, "the_guest's_neighbours": [{"to": "3 O", "distance_Å": 1.83, "stretching_constant_eV_per_Å2": 19.6}, {"to": "3 O", "distance_Å": 1.98, "stretching_constant_eV_per_Å2": 7.4}], "Al's_neighbours_in_the_pure_crystal": [{"to": "3 O", "distance_Å": 1.86, "stretching_constant_eV_per_Å2": 6.4}, {"to": "3 O", "distance_Å": 1.97, "stretching_constant_eV_per_Å2": 1.6}], "principal_stiffnesses_against_moving_that_atom_alone_eV_per_Å2": {"Mo": [36.1, 42.2, 42.2], "Al in the pure crystal": [19.0, 21.7, 21.7]}}}, "agreement": "At 300 K, 1e20 of these defects per cm³ lower the mean conductivity by 33% in r²SCAN, 32% in HSE06 and 33% in PBEsol. So the methods agree closely on the added resistivity, whose largest value is 1.05 times the smallest. Beside that of the Al that it replaces, the guest's mean stiffness is 90% higher in r²SCAN, 102% higher in HSE06 and 93% higher in PBEsol. In every method the changes of mass and of the bonds scatter about equally. The lowest resonance is at 4.2 THz in r²SCAN, 4.1 THz in HSE06 and 4.1 THz in PBEsol.", "structure": {"host": {"cell_in_Å": {"r²SCAN": {"a": 4.754, "c": 12.98}, "HSE06": {"a": 4.751, "c": 12.973}, "PBEsol": {"a": 4.773, "c": 13.008}}, "sites_in_r²SCAN": [["Al", "12c", 0.0, 0.0, 0.1482], ["O", "18e", 0.3063, 0.0, 0.25]], "starting_structure": "a measured one from the Crystallography Open Database"}, "the_guest's_place_in_r²SCAN_as_fractions_of_the_cell": [0.0, 0.0, 0.149], "nearby_atoms_in_r²SCAN_in_Å_from_the_guest_with_x_along_a_and_y_in_the_plane_of_a_and_b": [["Mo", 0.0, 0.0, 0.0], ["O", 0.84, 1.38, -0.85], ["O", -1.62, 0.04, -0.85], ["O", 0.78, -1.42, -0.85], ["O", 1.48, 0.04, 1.32], ["O", -0.77, 1.26, 1.32], ["O", -0.71, -1.3, 1.32], ["Al", 0.0, 0.0, 2.81], ["Al", -2.49, 1.45, 0.49], ["Al", -0.01, -2.88, 0.49], ["Al", 2.5, 1.43, 0.49]]}, "notes": {"on all the methods": ["These values are for this defect alone, spread at random, with no clusters or precipitates. The higher concentrations may be far more than the crystal can dissolve.", "A charged defect comes with free carriers or with other defects that balance its charge, and their own scattering is left out, as is any heat that carriers conduct. For a shallow dopant, the free carriers can scatter more than the dopant does.", "The charge's pull on the ions is included only within the supercell. In 16 tests in r²SCAN, carrying it on to 11 Å by Coulomb's law typically raised the added resistivity by about 10% (from −4 to +21%), so it's probably a little low here, unless other charges screen that pull. The rates at the lowest frequencies typically rose by half, and at most nearly threefold, while some others fell. In 56 more tests it moved the lowest resonance by over 10% in about a tenth, and at most by a factor of two.", "Spin–orbit coupling is left out.", "In r²SCAN, the added resistivity at 1e20 per cm³ changes by 0.33% without the finest mesh of wavevectors, by relaxation times, and by 8.5% if the second neighbours' own force constants come from the strain alone.", "One of the pure crystal's shear moduli can be found from its long waves in two ways, which elasticity requires to agree. As speeds of sound, they differ by 7% in r²SCAN, probably from errors in the supercell's most distant force constants. ", "The pure crystal's own force constants and scattering rates were calculated once beforehand, in 304 core-hours, which the runs below leave out.", "VASP prints its BRMIX warning once in a charged cell's first, rough run, since that starts from neutral atoms' density. That one is harmless."]}, "run_times": ["r²SCAN relaxation in VASP, 2 runs (80 to 160 atoms): 331 to 723 s each on 16 vCPUs (AMD EPYC, Intel Xeon).", "r²SCAN force constants in VASP, 3 runs (80 to 160 atoms): 1,252 to 2,078 s each on 16 vCPUs (AMD EPYC, Intel Xeon).", "the change in the force constants, and the supercell's stability, 4 runs: 2 s each on 4 vCPUs (AMD EPYC, Intel Xeon).", "the T-matrix, and the Boltzmann equation in phono3py, 3 runs: 175 to 447 s each on 16 vCPUs (AMD EPYC, Intel Xeon).", "the scattering's phase shifts, for any resonances, 3 runs: 62 to 72 s each on 16 vCPUs (AMD EPYC, Intel Xeon).", "HSE06 relaxation in VASP (80 atoms): 866 s on 16 vCPUs (AMD EPYC).", "HSE06 force constants in VASP (80 atoms): 3,770 s on 16 vCPUs (AMD EPYC).", "PBEsol relaxation in VASP (80 atoms): 112 s on 16 vCPUs (AMD EPYC).", "PBEsol force constants in VASP (80 atoms): 384 s on 16 vCPUs (AMD EPYC)."]}